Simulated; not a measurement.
{"material": "amorphous B₀.₈Zn₀.₂O₁.₄ on GaN", "family": "amorphous insulators on GaN and silicon carbide", "design": {"channel": "GaN", "host": "B", "guest": "Zn", "share": 0.2, "nitrogen": 0}, "what": "one periodic stack of amorphous B₀.₈Zn₀.₂O₁.₄ and GaN(0001), with two interfaces", "formula": "Ga120Zn12B48H18N120O93", "method": "Quenched from the melt with the learned potential PET-MAD, and partly relaxed in r²SCAN with the channel's inner planes held. The barriers use this stack's line-up, HSE06 edges for the channel, and dielectric-dependent PBE0 edges for the vibrating glass. The channel is two mirrored halves, whose backs are capped with hydrogen and face each other across a gap.", "check_against_measurements": {"summary": "Barriers for holes were compared with 18 photoemission values from three groups, mostly of simple oxides on GaN. A change of insulator within one group's values was 0.63 eV off, against 1.03 eV for predicting no change, but among the metal oxides alone it was hardly better than predicting no change. Barriers for electrons failed the same check (1.6 eV off, no better than no change), and oxynitrides, the interface's own dipole and the other properties are unchecked.", "properties": {"barrier for holes": {"bar": "missed, with an error in a change of 0.63 eV, where 0.5 was allowed and predicting no change gives 1.03", "least_change_taken_as_resolved": "0.65 eV"}}, "failed": {"barrier for electrons": "an error in a change of 1.63 eV, against a bar of 0.50 and 1.60 for predicting no change"}}, "known_limit": "Against 12 measured cases on GaN and SiC, ten of this method's conduction edges were within about 0.8 eV, as often high as low. MgO's was about 3 eV too low, and that of an oxide of Al and Ti 1.5 eV too high. So a change in the barrier for electrons between insulators was no better than predicting none.", "caveats": ["By our own rule, a cell is partly crystallised if its cations' strongest Bragg peak is over half a perfect crystal's. Glassy ones have 0.15 to 0.4 of it, and some lie between.", "The hybrid's gaps of these glasses can miss those of real films by about 2 eV either way. Silica's is 9.9 eV against a measured 8.9 (Afanas'ev and Stesmans, 2000), and MgO's barriers on GaN are 2.3 eV for holes and 0.1 for electrons, against a measured 1.2 and 2.8 (Supardan and colleagues, 2019)."], "quench_ps": 14.4, "partly_crystallised": false, "strongest_bragg_peak_of_the_cations": 0.166, "barriers_ev": {"electrons": 3.182, "holes": 2.119}, "r2scan_gap_at_one_k_point_ev": 1.786, "largest_force_left_ev_angstrom": 0.116, "structure_from_learned_potential": {"lattice_angstrom": [[9.567, 5.524, 0.0], [-9.567, 5.524, 0.0], [0.0, 0.0, 48.658]], "sites_fractional": [["Ga", 0.0045, 0.5005, 0.5768], ["Ga", 0.1579, 0.8284, 0.5755], ["Ga", 0.9982, 0.0009, 0.5761], ["Ga", 0.1703, 0.3327, 0.577], ["Ga", 0.3311, 0.669, 0.5746], ["Ga", 0.3361, 0.1604, 0.5771], ["Ga", 0.4952, 0.4956, 0.5734], ["Ga", 0.6634, 0.8273, 0.5768], ["Ga", 0.4959, 0.9984, 0.5744], ["Ga", 0.6664, 0.3365, 0.578], ["Ga", 0.8333, 0.6648, 0.5742], ["Ga", 0.8278, 0.1623, 0.5763], ["N", 0.1637, 0.6667, 0.5621], ["N", 0.3263, 0.9924, 0.5624], ["N", 0.1704, 0.1666, 0.5644], ["N", 0.3294, 0.5005, 0.5624], ["N", 0.5, 0.8332, 0.5629], ["N", 0.4985, 0.3292, 0.5631], ["N", 0.6647, 0.6616, 0.5627], ["N", 0.8293, 0.9965, 0.5634], ["N", 0.6636, 0.1687, 0.5636], ["N", 0.8368, 0.4982, 0.5638], ["N", 0.996, 0.8354, 0.562], ["N", 1.0, 0.3287, 0.5648], ["Ga", 0.166, 0.6669, 0.5227], ["Ga", 0.3319, 0.9989, 0.5229], ["Ga", 0.1677, 0.1668, 0.5238], ["Ga", 0.3322, 0.4999, 0.5227], ["Ga", 0.5003, 0.8333, 0.523], ["Ga", 0.5, 0.3319, 0.5232], ["Ga", 0.6667, 0.6667, 0.5228], ["Ga", 0.8327, 0.9993, 0.5234], ["Ga", 0.6665, 0.1676, 0.5234], ["Ga", 0.8338, 0.4992, 0.5234], ["Ga", 1.0, 0.8342, 0.5226], ["Ga", 0.0003, 0.3327, 0.5238], ["N", 0.0, 0.5, 0.5101], ["N", 0.1667, 0.8333, 0.5101], ["N", 0.0, 0.0, 0.5101], ["N", 0.1667, 0.3333, 0.5101], ["N", 0.3333, 0.6667, 0.5101], ["N", 0.3333, 0.1667, 0.5101], ["N", 0.5, 0.5, 0.5101], ["N", 0.6667, 0.8333, 0.5101], ["N", 0.5, 0.0, 0.5101], ["N", 0.6667, 0.3333, 0.5101], ["N", 0.8333, 0.6667, 0.5101], ["N", 0.8333, 0.1667, 0.5101], ["Ga", 0.0, 0.5, 0.4699], ["Ga", 0.1667, 0.8333, 0.4699], ["Ga", 0.0, 0.0, 0.4699], ["Ga", 0.1667, 0.3333, 0.4699], ["Ga", 0.3333, 0.6667, 0.4699], ["Ga", 0.3333, 0.1667, 0.4699], ["Ga", 0.5, 0.5, 0.4699], ["Ga", 0.6667, 0.8333, 0.4699], ["Ga", 0.5, 0.0, 0.4699], ["Ga", 0.6667, 0.3333, 0.4699], ["Ga", 0.8333, 0.6667, 0.4699], ["Ga", 0.8333, 0.1667, 0.4699], ["N", 0.1667, 0.6667, 0.4567], ["N", 0.3333, 1.0, 0.4567], ["N", 0.1667, 0.1667, 0.4567], ["N", 0.3333, 0.5, 0.4567], ["N", 0.5, 0.8333, 0.4567], ["N", 0.5, 0.3333, 0.4567], ["N", 0.6667, 0.6667, 0.4567], ["N", 0.8333, 1.0, 0.4567], ["N", 0.6667, 0.1667, 0.4567], ["N", 0.8333, 0.5, 0.4567], ["N", 0.0, 0.8333, 0.4567], ["N", 1.0, 0.3333, 0.4567], ["Ga", 0.1667, 0.6667, 0.4165], ["Ga", 0.3333, 1.0, 0.4165], ["Ga", 0.1667, 0.1667, 0.4165], ["Ga", 0.3333, 0.5, 0.4165], ["Ga", 0.5, 0.8333, 0.4165], ["Ga", 0.5, 0.3333, 0.4165], ["Ga", 0.6667, 0.6667, 0.4165], ["Ga", 0.8333, 1.0, 0.4165], ["Ga", 0.6667, 0.1667, 0.4165], ["Ga", 0.8333, 0.5, 0.4165], ["Ga", 0.0, 0.8333, 0.4165], ["Ga", 1.0, 0.3333, 0.4165], ["N", 0.0, 0.5, 0.4033], ["N", 0.1667, 0.8333, 0.4033], ["N", 0.0, 0.0, 0.4033], ["N", 0.1667, 0.3333, 0.4033], ["N", 0.3333, 0.6667, 0.4033], ["N", 0.3333, 0.1667, 0.4033], ["N", 0.5, 0.5, 0.4033], ["N", 0.6667, 0.8333, 0.4033], ["N", 0.5, 0.0, 0.4033], ["N", 0.6667, 0.3333, 0.4033], ["N", 0.8333, 0.6667, 0.4033], ["N", 0.8333, 0.1667, 0.4033], ["Ga", 0.0, 0.5, 0.3631], ["Ga", 0.1667, 0.8333, 0.3631], ["Ga", 0.0, 0.0, 0.3631], ["Ga", 0.1667, 0.3333, 0.3631], ["Ga", 0.3333, 0.6667, 0.3631], ["Ga", 0.3333, 0.1667, 0.3631], ["Ga", 0.5, 0.5, 0.3631], ["Ga", 0.6667, 0.8333, 0.3631], ["Ga", 0.5, 0.0, 0.3631], ["Ga", 0.6667, 0.3333, 0.3631], ["Ga", 0.8333, 0.6667, 0.3631], ["Ga", 0.8333, 0.1667, 0.3631], ["N", 0.1667, 0.6667, 0.35], ["N", 0.3333, 1.0, 0.35], ["N", 0.1667, 0.1667, 0.35], ["N", 0.3333, 0.5, 0.35], ["N", 0.5, 0.8333, 0.35], ["N", 0.5, 0.3333, 0.35], ["N", 0.6667, 0.6667, 0.35], ["N", 0.8333, 1.0, 0.35], ["N", 0.6667, 0.1667, 0.35], ["N", 0.8333, 0.5, 0.35], ["N", 0.0, 0.8333, 0.35], ["N", 1.0, 0.3333, 0.35], ["H", 0.3333, 1.0, 0.329], ["H", 0.1667, 0.1667, 0.329], ["H", 0.3333, 0.5, 0.329], ["H", 0.5, 0.8333, 0.329], ["H", 0.6667, 0.6667, 0.329], ["H", 0.6667, 0.1667, 0.329], ["H", 0.8333, 0.5, 0.329], ["H", 0.0, 0.8333, 0.329], ["H", 1.0, 0.3333, 0.329], ["Ga", 0.0066, 0.5112, 0.0001], ["Ga", 0.1614, 0.8256, 0.0031], ["Ga", 0.0016, 0.0034, 0.9971], ["Ga", 0.1699, 0.3432, 0.9988], ["Ga", 0.337, 0.6663, 0.9995], ["Ga", 0.3342, 0.1759, 0.9973], ["Ga", 0.5028, 0.5031, 0.0034], ["Ga", 0.6645, 0.8289, 0.9996], ["Ga", 0.5003, 0.0037, 0.9978], ["Ga", 0.669, 0.3324, 0.0072], ["Ga", 0.8318, 0.6644, 0.9996], ["Ga", 0.8363, 0.1733, 0.9999], ["N", 0.1752, 0.6702, 0.0151], ["N", 0.3288, 0.0028, 0.0108], ["N", 0.1665, 0.1721, 0.0116], ["N", 0.3372, 0.5022, 0.0146], ["N", 0.5012, 0.838, 0.012], ["N", 0.5023, 0.334, 0.014], ["N", 0.6707, 0.6677, 0.0145], ["N", 0.8329, 0.0006, 0.0112], ["N", 0.6648, 0.1643, 0.0143], ["N", 0.8344, 0.4997, 0.0143], ["N", 0.9983, 0.8341, 0.0122], ["N", 0.0017, 0.3411, 0.0129], ["Ga", 0.1682, 0.6667, 0.0543], ["Ga", 0.3336, 0.0014, 0.0524], ["Ga", 0.1664, 0.1676, 0.0521], ["Ga", 0.3327, 0.5001, 0.0538], ["Ga", 0.4999, 0.8338, 0.0525], ["Ga", 0.4987, 0.3329, 0.0543], ["Ga", 0.6677, 0.6674, 0.0539], ["Ga", 0.8336, 0.9998, 0.0522], ["Ga", 0.6664, 0.1644, 0.0542], ["Ga", 0.8351, 0.5014, 0.0543], ["Ga", 0.9994, 0.8341, 0.053], ["Ga", 0.0007, 0.3346, 0.0529], ["N", 0.0, 0.5, 0.0665], ["N", 0.1667, 0.8333, 0.0665], ["N", 0.0, 0.0, 0.0665], ["N", 0.1667, 0.3333, 0.0665], ["N", 0.3333, 0.6667, 0.0665], ["N", 0.3333, 0.1667, 0.0665], ["N", 0.5, 0.5, 0.0665], ["N", 0.6667, 0.8333, 0.0665], ["N", 0.5, 0.0, 0.0665], ["N", 0.6667, 0.3333, 0.0665], ["N", 0.8333, 0.6667, 0.0665], ["N", 0.8333, 0.1667, 0.0665], ["Ga", 0.0, 0.5, 0.1068], ["Ga", 0.1667, 0.8333, 0.1068], ["Ga", 0.0, 0.0, 0.1068], ["Ga", 0.1667, 0.3333, 0.1068], ["Ga", 0.3333, 0.6667, 0.1068], ["Ga", 0.3333, 0.1667, 0.1068], ["Ga", 0.5, 0.5, 0.1068], ["Ga", 0.6667, 0.8333, 0.1068], ["Ga", 0.5, 0.0, 0.1068], ["Ga", 0.6667, 0.3333, 0.1068], ["Ga", 0.8333, 0.6667, 0.1068], ["Ga", 0.8333, 0.1667, 0.1068], ["N", 0.1667, 0.6667, 0.1199], ["N", 0.3333, 1.0, 0.1199], ["N", 0.1667, 0.1667, 0.1199], ["N", 0.3333, 0.5, 0.1199], ["N", 0.5, 0.8333, 0.1199], ["N", 0.5, 0.3333, 0.1199], ["N", 0.6667, 0.6667, 0.1199], ["N", 0.8333, 1.0, 0.1199], ["N", 0.6667, 0.1667, 0.1199], ["N", 0.8333, 0.5, 0.1199], ["N", 0.0, 0.8333, 0.1199], ["N", 1.0, 0.3333, 0.1199], ["Ga", 0.1667, 0.6667, 0.1601], ["Ga", 0.3333, 1.0, 0.1601], ["Ga", 0.1667, 0.1667, 0.1601], ["Ga", 0.3333, 0.5, 0.1601], ["Ga", 0.5, 0.8333, 0.1601], ["Ga", 0.5, 0.3333, 0.1601], ["Ga", 0.6667, 0.6667, 0.1601], ["Ga", 0.8333, 1.0, 0.1601], ["Ga", 0.6667, 0.1667, 0.1601], ["Ga", 0.8333, 0.5, 0.1601], ["Ga", 0.0, 0.8333, 0.1601], ["Ga", 1.0, 0.3333, 0.1601], ["N", 0.0, 0.5, 0.1733], ["N", 0.1667, 0.8333, 0.1733], ["N", 0.0, 0.0, 0.1733], ["N", 0.1667, 0.3333, 0.1733], ["N", 0.3333, 0.6667, 0.1733], ["N", 0.3333, 0.1667, 0.1733], ["N", 0.5, 0.5, 0.1733], ["N", 0.6667, 0.8333, 0.1733], ["N", 0.5, 0.0, 0.1733], ["N", 0.6667, 0.3333, 0.1733], ["N", 0.8333, 0.6667, 0.1733], ["N", 0.8333, 0.1667, 0.1733], ["Ga", 0.0, 0.5, 0.2135], ["Ga", 0.1667, 0.8333, 0.2135], ["Ga", 0.0, 0.0, 0.2135], ["Ga", 0.1667, 0.3333, 0.2135], ["Ga", 0.3333, 0.6667, 0.2135], ["Ga", 0.3333, 0.1667, 0.2135], ["Ga", 0.5, 0.5, 0.2135], ["Ga", 0.6667, 0.8333, 0.2135], ["Ga", 0.5, 0.0, 0.2135], ["Ga", 0.6667, 0.3333, 0.2135], ["Ga", 0.8333, 0.6667, 0.2135], ["Ga", 0.8333, 0.1667, 0.2135], ["N", 0.1667, 0.6667, 0.2267], ["N", 0.3333, 1.0, 0.2267], ["N", 0.1667, 0.1667, 0.2267], ["N", 0.3333, 0.5, 0.2267], ["N", 0.5, 0.8333, 0.2267], ["N", 0.5, 0.3333, 0.2267], ["N", 0.6667, 0.6667, 0.2267], ["N", 0.8333, 1.0, 0.2267], ["N", 0.6667, 0.1667, 0.2267], ["N", 0.8333, 0.5, 0.2267], ["N", 0.0, 0.8333, 0.2267], ["N", 1.0, 0.3333, 0.2267], ["H", 0.3333, 1.0, 0.2476], ["H", 0.1667, 0.1667, 0.2476], ["H", 0.3333, 0.5, 0.2476], ["H", 0.5, 0.8333, 0.2476], ["H", 0.6667, 0.6667, 0.2476], ["H", 0.6667, 0.1667, 0.2476], ["H", 0.8333, 0.5, 0.2476], ["H", 0.0, 0.8333, 0.2476], ["H", 1.0, 0.3333, 0.2476], ["O", 0.2275, 0.0195, 0.6833], ["B", 0.572, 0.6477, 0.9506], ["O", 0.8033, 0.1746, 0.8056], ["B", 0.4309, 0.3751, 0.9493], ["B", 0.081, 0.1653, 0.8958], ["B", 0.8743, 0.9324, 0.772], ["O", 0.6943, 0.0657, 0.7143], ["O", 0.8471, 0.6922, 0.6123], ["O", 0.0277, 0.623, 0.9697], ["O", 0.0707, 0.6193, 0.8321], ["O", 0.3041, 0.6686, 0.6123], ["O", 0.9829, 0.774, 0.842], ["O", 0.7845, 0.7972, 0.7811], ["O", 0.0802, 0.1699, 0.7476], ["O", 0.4089, 0.0379, 0.6537], ["B", 0.9456, 0.2606, 0.8093], ["O", 0.6653, 0.0635, 0.9292], ["O", 0.2775, 0.683, 0.7616], ["B", 0.9786, 0.7808, 0.6223], ["Zn", 0.7266, 0.4194, 0.7536], ["O", 0.5841, 0.8297, 0.7158], ["Zn", 0.2881, 0.3332, 0.7435], ["O", 0.8137, 0.5783, 0.8167], ["B", 0.3614, 0.0824, 0.6752], ["B", 0.8091, 0.5114, 0.9076], ["O", 0.9503, 0.5398, 0.7569], ["B", 0.784, 0.6492, 0.7246], ["O", 0.3681, 0.4842, 0.6525], ["Zn", 0.1008, 0.3304, 0.6508], ["O", 0.7311, 0.5277, 0.7121], ["O", 0.4358, 0.7117, 0.6671], ["O", 0.6809, 0.3779, 0.6144], ["Zn", 0.931, 0.5049, 0.8036], ["O", 0.9496, 0.4349, 0.6857], ["O", 0.0656, 0.1459, 0.868], ["B", 0.1017, 0.1268, 0.773], ["B", 0.0299, 0.135, 0.6852], ["Zn", 0.7641, 0.9581, 0.6853], ["B", 0.3528, 0.4371, 0.6251], ["O", 0.0636, 0.6333, 0.7143], ["O", 0.4922, 0.0431, 0.9623], ["O", 0.5817, 0.0916, 0.7871], ["O", 0.9695, 0.0564, 0.6609], ["O", 0.7249, 0.3722, 0.9029], ["B", 0.3739, 0.9873, 0.7417], ["O", 0.5028, 0.5092, 0.9641], ["Zn", 0.5513, 0.8842, 0.6325], ["B", 0.715, 0.6818, 0.7653], ["O", 0.1322, 0.2912, 0.9083], ["O", 0.4433, 0.3888, 0.9215], ["O", 0.633, 0.4843, 0.6531], ["O", 0.8934, 0.2594, 0.6537], ["O", 0.3658, 0.1031, 0.7359], ["O", 0.1028, 0.8068, 0.6123], ["O", 0.2201, 0.5241, 0.9222], ["O", 0.0495, 0.5085, 0.6138], ["O", 0.0128, 0.6573, 0.6676], ["Zn", 0.0043, 0.4738, 0.8608], ["O", 0.4657, 0.6411, 0.7489], ["O", 0.3176, 0.6417, 0.9629], ["B", 0.3331, 0.5851, 0.6575], ["B", 0.94, 0.1114, 0.7359], ["O", 0.8647, 0.0507, 0.9388], ["B", 0.305, 0.2589, 0.8086], ["O", 0.8408, 0.9913, 0.7513], ["B", 0.3325, 0.8116, 0.7733], ["O", 0.5945, 0.1786, 0.8738], ["O", 0.6308, 0.767, 0.9642], ["O", 0.3634, 0.9878, 0.8733], ["B", 0.5549, 0.6919, 0.7262], ["B", 0.0925, 0.7504, 0.8372], ["O", 0.6762, 0.7673, 0.669], ["O", 0.6943, 0.03, 0.6557], ["O", 0.7014, 0.7087, 0.7353], ["B", 0.713, 0.3051, 0.878], ["Zn", 0.1086, 0.843, 0.6735], ["B", 0.7871, 0.1372, 0.6397], ["B", 0.1624, 0.4251, 0.9017], ["Zn", 0.6646, 0.654, 0.6329], ["O", 0.1961, 0.551, 0.6523], ["O", 0.4652, 0.0697, 0.9156], ["O", 0.7369, 0.346, 0.6599], ["O", 0.0141, 0.3857, 0.7955], ["O", 0.2164, 0.3545, 0.616], ["B", 0.5215, 0.5157, 0.9088], ["O", 0.4409, 0.3323, 0.8071], ["O", 0.8015, 0.6111, 0.8922], ["B", 0.5722, 0.9466, 0.7207], ["B", 0.7066, 0.2059, 0.7954], ["Zn", 0.5608, 0.4476, 0.6907], ["O", 0.6289, 0.7884, 0.6133], ["O", 0.0431, 0.0528, 0.9127], ["B", 0.0063, 0.5772, 0.6886], ["B", 0.7662, 0.1942, 0.7285], ["O", 0.4295, 0.3325, 0.7221], ["O", 0.8111, 0.3639, 0.8582], ["B", 0.9819, 0.0388, 0.938], ["O", 0.012, 0.2137, 0.8257], ["O", 0.2235, 0.8627, 0.8353], ["B", 0.4189, 0.207, 0.7168], ["O", 0.3655, 0.1343, 0.6136], ["B", 0.6984, 0.6035, 0.8752], ["O", 0.8137, 0.6246, 0.9628], ["B", 0.1031, 0.1965, 0.8423], ["B", 0.5437, 0.0608, 0.9363], ["B", 0.9166, 0.6018, 0.9531], ["O", 0.2936, 0.9042, 0.7625], ["O", 0.002, 0.0378, 0.6132], ["O", 0.735, 0.6692, 0.8505], ["O", 0.4518, 0.9419, 0.7272], ["O", 0.9019, 0.2257, 0.7364], ["B", 0.2343, 0.5161, 0.95], ["O", 0.4714, 0.4845, 0.611], ["Zn", 0.0321, 0.4111, 0.7554], ["B", 0.9872, 0.9891, 0.6387], ["O", 0.56, 0.524, 0.882], ["B", 0.3265, 0.5987, 0.7526], ["O", 0.9199, 0.7167, 0.7342], ["O", 0.7313, 0.3389, 0.7916], ["O", 0.5106, 0.6052, 0.7013], ["O", 0.0292, 0.0009, 0.9605], ["B", 0.4875, 0.9891, 0.804], ["O", 0.4215, 0.8519, 0.7945], ["O", 0.4618, 0.0221, 0.829], ["O", 0.4688, 0.9831, 0.6124], ["O", 0.9102, 0.5526, 0.9272], ["O", 0.9404, 0.0647, 0.7071], ["O", 0.1721, 0.3888, 0.9631], ["O", 0.8175, 0.2063, 0.9644], ["B", 0.8477, 0.6768, 0.8364], ["O", 0.7856, 0.1328, 0.6126], ["O", 0.6697, 0.5478, 0.7706], ["O", 0.4606, 0.1943, 0.6906], ["O", 0.1369, 0.2627, 0.6842], ["B", 0.8573, 0.3517, 0.6662], ["O", 0.2325, 0.2201, 0.7824], ["O", 0.2277, 0.2169, 0.8321], ["B", 0.9817, 0.6311, 0.7356], ["B", 0.7844, 0.1082, 0.9443], ["O", 0.7059, 0.2681, 0.7328], ["O", 0.144, 0.46, 0.8764], ["B", 0.4798, 0.0827, 0.8879], ["Zn", 0.6281, 0.4426, 0.8082], ["O", 0.004, 0.0055, 0.7848], ["B", 0.1785, 0.5819, 0.6243], ["B", 0.6828, 0.4037, 0.6414], ["O", 0.369, 0.2556, 0.9629], ["O", 0.5717, 0.6393, 0.9228], ["B", 0.3481, 0.9559, 0.8463], ["B", 0.4114, 0.055, 0.6258], ["O", 0.9786, 0.8622, 0.6449], ["B", 0.5472, 0.7004, 0.6796], ["O", 0.2263, 0.4647, 0.747]]}, "structure_after_r2scan": {"lattice_angstrom": [[9.567, 5.524, 0.0], [-9.567, 5.524, 0.0], [0.0, 0.0, 48.658]], "sites_fractional": [["Ga", 0.0056, 0.5008, 0.5772], ["Ga", 0.1589, 0.8295, 0.5759], ["Ga", 0.9993, 0.0023, 0.576], ["Ga", 0.1711, 0.3325, 0.5775], ["Ga", 0.3316, 0.669, 0.5751], ["Ga", 0.3379, 0.1606, 0.5777], ["Ga", 0.4964, 0.4954, 0.5741], ["Ga", 0.6643, 0.8272, 0.5771], ["Ga", 0.4969, 0.9988, 0.5749], ["Ga", 0.6684, 0.3379, 0.5777], ["Ga", 0.835, 0.666, 0.5753], ["Ga", 0.8288, 0.1628, 0.5768], ["N", 0.1649, 0.6676, 0.5624], ["N", 0.3278, 0.9931, 0.5627], ["N", 0.1725, 0.1675, 0.5645], ["N", 0.3305, 0.5007, 0.5628], ["N", 0.5007, 0.8335, 0.5632], ["N", 0.499, 0.3293, 0.5632], ["N", 0.6661, 0.6616, 0.5632], ["N", 0.8298, 0.9972, 0.5636], ["N", 0.6647, 0.1691, 0.5639], ["N", 0.8391, 0.5005, 0.5639], ["N", 0.9969, 0.836, 0.5623], ["N", 0.0011, 0.3292, 0.565], ["Ga", 0.1662, 0.6671, 0.5229], ["Ga", 0.3321, 0.999, 0.5231], ["Ga", 0.1682, 0.1671, 0.5239], ["Ga", 0.3324, 0.4999, 0.523], ["Ga", 0.5003, 0.8334, 0.5232], ["Ga", 0.4998, 0.332, 0.5233], ["Ga", 0.667, 0.6665, 0.5231], ["Ga", 0.8326, 0.9994, 0.5235], ["Ga", 0.6665, 0.1677, 0.5236], ["Ga", 0.8343, 0.5, 0.5236], ["Ga", 0.9998, 0.8341, 0.5228], ["Ga", 0.0005, 0.3328, 0.524], ["N", 0.0, 0.5, 0.5101], ["N", 0.1667, 0.8333, 0.5101], ["N", 0.0, 0.0, 0.5101], ["N", 0.1667, 0.3333, 0.5101], ["N", 0.3333, 0.6667, 0.5101], ["N", 0.3333, 0.1667, 0.5101], ["N", 0.5, 0.5, 0.5101], ["N", 0.6667, 0.8333, 0.5101], ["N", 0.5, 0.0, 0.5101], ["N", 0.6667, 0.3333, 0.5101], ["N", 0.8333, 0.6667, 0.5101], ["N", 0.8333, 0.1667, 0.5101], ["Ga", 0.0, 0.5, 0.4699], ["Ga", 0.1667, 0.8333, 0.4699], ["Ga", 0.0, 0.0, 0.4699], ["Ga", 0.1667, 0.3333, 0.4699], ["Ga", 0.3333, 0.6667, 0.4699], ["Ga", 0.3333, 0.1667, 0.4699], ["Ga", 0.5, 0.5, 0.4699], ["Ga", 0.6667, 0.8333, 0.4699], ["Ga", 0.5, 0.0, 0.4699], ["Ga", 0.6667, 0.3333, 0.4699], ["Ga", 0.8333, 0.6667, 0.4699], ["Ga", 0.8333, 0.1667, 0.4699], ["N", 0.1667, 0.6667, 0.4567], ["N", 0.3333, 1.0, 0.4567], ["N", 0.1667, 0.1667, 0.4567], ["N", 0.3333, 0.5, 0.4567], ["N", 0.5, 0.8333, 0.4567], ["N", 0.5, 0.3333, 0.4567], ["N", 0.6667, 0.6667, 0.4567], ["N", 0.8333, 1.0, 0.4567], ["N", 0.6667, 0.1667, 0.4567], ["N", 0.8333, 0.5, 0.4567], ["N", 0.0, 0.8333, 0.4567], ["N", 1.0, 0.3333, 0.4567], ["Ga", 0.1667, 0.6667, 0.4165], ["Ga", 0.3333, 1.0, 0.4165], ["Ga", 0.1667, 0.1667, 0.4165], ["Ga", 0.3333, 0.5, 0.4165], ["Ga", 0.5, 0.8333, 0.4165], ["Ga", 0.5, 0.3333, 0.4165], ["Ga", 0.6667, 0.6667, 0.4165], ["Ga", 0.8333, 1.0, 0.4165], ["Ga", 0.6667, 0.1667, 0.4165], ["Ga", 0.8333, 0.5, 0.4165], ["Ga", 0.0, 0.8333, 0.4165], ["Ga", 1.0, 0.3333, 0.4165], ["N", 0.0, 0.5, 0.4033], ["N", 0.1667, 0.8333, 0.4033], ["N", 0.0, 0.0, 0.4033], ["N", 0.1667, 0.3333, 0.4033], ["N", 0.3333, 0.6667, 0.4033], ["N", 0.3333, 0.1667, 0.4033], ["N", 0.5, 0.5, 0.4033], ["N", 0.6667, 0.8333, 0.4033], ["N", 0.5, 0.0, 0.4033], ["N", 0.6667, 0.3333, 0.4033], ["N", 0.8333, 0.6667, 0.4033], ["N", 0.8333, 0.1667, 0.4033], ["Ga", 0.0, 0.5, 0.3631], ["Ga", 0.1667, 0.8333, 0.3631], ["Ga", 0.0, 0.0, 0.3631], ["Ga", 0.1667, 0.3333, 0.3631], ["Ga", 0.3333, 0.6667, 0.3631], ["Ga", 0.3333, 0.1667, 0.3631], ["Ga", 0.5, 0.5, 0.3631], ["Ga", 0.6667, 0.8333, 0.3631], ["Ga", 0.5, 0.0, 0.3631], ["Ga", 0.6667, 0.3333, 0.3631], ["Ga", 0.8333, 0.6667, 0.3631], ["Ga", 0.8333, 0.1667, 0.3631], ["N", 0.1667, 0.6667, 0.35], ["N", 0.3333, 1.0, 0.35], ["N", 0.1667, 0.1667, 0.35], ["N", 0.3333, 0.5, 0.35], ["N", 0.5, 0.8333, 0.35], ["N", 0.5, 0.3333, 0.35], ["N", 0.6667, 0.6667, 0.35], ["N", 0.8333, 1.0, 0.35], ["N", 0.6667, 0.1667, 0.35], ["N", 0.8333, 0.5, 0.35], ["N", 0.0, 0.8333, 0.35], ["N", 1.0, 0.3333, 0.35], ["H", 0.3333, 1.0, 0.329], ["H", 0.1667, 0.1667, 0.329], ["H", 0.3333, 0.5, 0.329], ["H", 0.5, 0.8333, 0.329], ["H", 0.6667, 0.6667, 0.329], ["H", 0.6667, 0.1667, 0.329], ["H", 0.8333, 0.5, 0.329], ["H", 0.0, 0.8333, 0.329], ["H", 1.0, 0.3333, 0.329], ["Ga", 0.0098, 0.516, 0.0012], ["Ga", 0.1543, 0.8185, 0.0002], ["Ga", 0.0017, 0.0004, 0.9983], ["Ga", 0.1681, 0.3413, 0.9991], ["Ga", 0.3356, 0.6647, 0.9992], ["Ga", 0.3327, 0.1734, 0.9968], ["Ga", 0.5013, 0.501, 0.0032], ["Ga", 0.6632, 0.8278, 0.9999], ["Ga", 0.499, 0.0031, 0.9975], ["Ga", 0.6682, 0.3315, 0.0068], ["Ga", 0.8313, 0.6674, 0.0004], ["Ga", 0.8364, 0.1709, 0.9998], ["N", 0.1773, 0.6703, 0.0156], ["N", 0.3254, 0.9988, 0.0098], ["N", 0.1665, 0.1716, 0.0118], ["N", 0.3367, 0.501, 0.0144], ["N", 0.4998, 0.8372, 0.0118], ["N", 0.5014, 0.3325, 0.0139], ["N", 0.6681, 0.6657, 0.0148], ["N", 0.8326, 0.9987, 0.0116], ["N", 0.6658, 0.1641, 0.0139], ["N", 0.8346, 0.5003, 0.0137], ["N", 0.9977, 0.8333, 0.0135], ["N", 0.0001, 0.3411, 0.0128], ["Ga", 0.1689, 0.6676, 0.0544], ["Ga", 0.3318, 0.9999, 0.0516], ["Ga", 0.1666, 0.1676, 0.0521], ["Ga", 0.3327, 0.5003, 0.0537], ["Ga", 0.4993, 0.8337, 0.0523], ["Ga", 0.4984, 0.3327, 0.0542], ["Ga", 0.6674, 0.6671, 0.054], ["Ga", 0.8336, 0.9993, 0.0524], ["Ga", 0.6664, 0.1642, 0.0539], ["Ga", 0.835, 0.5015, 0.0541], ["Ga", 0.0001, 0.8341, 0.0532], ["Ga", 0.0004, 0.3346, 0.0529], ["N", 0.0, 0.5, 0.0665], ["N", 0.1667, 0.8333, 0.0665], ["N", 0.0, 0.0, 0.0665], ["N", 0.1667, 0.3333, 0.0665], ["N", 0.3333, 0.6667, 0.0665], ["N", 0.3333, 0.1667, 0.0665], ["N", 0.5, 0.5, 0.0665], ["N", 0.6667, 0.8333, 0.0665], ["N", 0.5, 0.0, 0.0665], ["N", 0.6667, 0.3333, 0.0665], ["N", 0.8333, 0.6667, 0.0665], ["N", 0.8333, 0.1667, 0.0665], ["Ga", 0.0, 0.5, 0.1068], ["Ga", 0.1667, 0.8333, 0.1068], ["Ga", 0.0, 0.0, 0.1068], ["Ga", 0.1667, 0.3333, 0.1068], ["Ga", 0.3333, 0.6667, 0.1068], ["Ga", 0.3333, 0.1667, 0.1068], ["Ga", 0.5, 0.5, 0.1068], ["Ga", 0.6667, 0.8333, 0.1068], ["Ga", 0.5, 0.0, 0.1068], ["Ga", 0.6667, 0.3333, 0.1068], ["Ga", 0.8333, 0.6667, 0.1068], ["Ga", 0.8333, 0.1667, 0.1068], ["N", 0.1667, 0.6667, 0.1199], ["N", 0.3333, 1.0, 0.1199], ["N", 0.1667, 0.1667, 0.1199], ["N", 0.3333, 0.5, 0.1199], ["N", 0.5, 0.8333, 0.1199], ["N", 0.5, 0.3333, 0.1199], ["N", 0.6667, 0.6667, 0.1199], ["N", 0.8333, 1.0, 0.1199], ["N", 0.6667, 0.1667, 0.1199], ["N", 0.8333, 0.5, 0.1199], ["N", 0.0, 0.8333, 0.1199], ["N", 1.0, 0.3333, 0.1199], ["Ga", 0.1667, 0.6667, 0.1601], ["Ga", 0.3333, 1.0, 0.1601], ["Ga", 0.1667, 0.1667, 0.1601], ["Ga", 0.3333, 0.5, 0.1601], ["Ga", 0.5, 0.8333, 0.1601], ["Ga", 0.5, 0.3333, 0.1601], ["Ga", 0.6667, 0.6667, 0.1601], ["Ga", 0.8333, 1.0, 0.1601], ["Ga", 0.6667, 0.1667, 0.1601], ["Ga", 0.8333, 0.5, 0.1601], ["Ga", 0.0, 0.8333, 0.1601], ["Ga", 1.0, 0.3333, 0.1601], ["N", 0.0, 0.5, 0.1733], ["N", 0.1667, 0.8333, 0.1733], ["N", 0.0, 0.0, 0.1733], ["N", 0.1667, 0.3333, 0.1733], ["N", 0.3333, 0.6667, 0.1733], ["N", 0.3333, 0.1667, 0.1733], ["N", 0.5, 0.5, 0.1733], ["N", 0.6667, 0.8333, 0.1733], ["N", 0.5, 0.0, 0.1733], ["N", 0.6667, 0.3333, 0.1733], ["N", 0.8333, 0.6667, 0.1733], ["N", 0.8333, 0.1667, 0.1733], ["Ga", 0.0, 0.5, 0.2135], ["Ga", 0.1667, 0.8333, 0.2135], ["Ga", 0.0, 0.0, 0.2135], ["Ga", 0.1667, 0.3333, 0.2135], ["Ga", 0.3333, 0.6667, 0.2135], ["Ga", 0.3333, 0.1667, 0.2135], ["Ga", 0.5, 0.5, 0.2135], ["Ga", 0.6667, 0.8333, 0.2135], ["Ga", 0.5, 0.0, 0.2135], ["Ga", 0.6667, 0.3333, 0.2135], ["Ga", 0.8333, 0.6667, 0.2135], ["Ga", 0.8333, 0.1667, 0.2135], ["N", 0.1667, 0.6667, 0.2267], ["N", 0.3333, 1.0, 0.2267], ["N", 0.1667, 0.1667, 0.2267], ["N", 0.3333, 0.5, 0.2267], ["N", 0.5, 0.8333, 0.2267], ["N", 0.5, 0.3333, 0.2267], ["N", 0.6667, 0.6667, 0.2267], ["N", 0.8333, 1.0, 0.2267], ["N", 0.6667, 0.1667, 0.2267], ["N", 0.8333, 0.5, 0.2267], ["N", 0.0, 0.8333, 0.2267], ["N", 1.0, 0.3333, 0.2267], ["H", 0.3333, 1.0, 0.2476], ["H", 0.1667, 0.1667, 0.2476], ["H", 0.3333, 0.5, 0.2476], ["H", 0.5, 0.8333, 0.2476], ["H", 0.6667, 0.6667, 0.2476], ["H", 0.6667, 0.1667, 0.2476], ["H", 0.8333, 0.5, 0.2476], ["H", 0.0, 0.8333, 0.2476], ["H", 1.0, 0.3333, 0.2476], ["O", 0.2319, 0.0153, 0.6873], ["B", 0.5778, 0.6473, 0.9506], ["O", 0.8027, 0.1654, 0.8061], ["B", 0.4394, 0.375, 0.9489], ["B", 0.0922, 0.1452, 0.8973], ["B", 0.8803, 0.9331, 0.7723], ["O", 0.6998, 0.074, 0.7155], ["O", 0.8544, 0.704, 0.6134], ["O", 0.0456, 0.6631, 0.9726], ["O", 0.0915, 0.6405, 0.8362], ["O", 0.3049, 0.6674, 0.6128], ["O", 0.9992, 0.7947, 0.8392], ["O", 0.7891, 0.799, 0.7817], ["O", 0.0878, 0.1692, 0.7473], ["O", 0.3971, 0.024, 0.6542], ["B", 0.9431, 0.2532, 0.8122], ["O", 0.6607, 0.0277, 0.932], ["O", 0.2731, 0.6783, 0.765], ["B", 0.9867, 0.7921, 0.6232], ["Zn", 0.7426, 0.4219, 0.7599], ["O", 0.5957, 0.8382, 0.7169], ["Zn", 0.2518, 0.3313, 0.7271], ["O", 0.814, 0.5797, 0.821], ["B", 0.3632, 0.0715, 0.6775], ["B", 0.8597, 0.5431, 0.9067], ["O", 0.9544, 0.5403, 0.7561], ["B", 0.7827, 0.649, 0.7248], ["O", 0.367, 0.4854, 0.6532], ["Zn", 0.1049, 0.3309, 0.6524], ["O", 0.7355, 0.5358, 0.7101], ["O", 0.4392, 0.715, 0.6671], ["O", 0.6785, 0.3943, 0.613], ["Zn", 0.9147, 0.4786, 0.8174], ["O", 0.9396, 0.4384, 0.6855], ["O", 0.0625, 0.1284, 0.8701], ["B", 0.1111, 0.1316, 0.7737], ["B", 0.0435, 0.1449, 0.6869], ["Zn", 0.7621, 0.9586, 0.6879], ["B", 0.3528, 0.4388, 0.6257], ["O", 0.0605, 0.6423, 0.713], ["O", 0.505, 0.058, 0.9624], ["O", 0.5771, 0.0839, 0.7899], ["O", 0.0163, 0.0958, 0.6596], ["O", 0.8082, 0.4073, 0.8999], ["B", 0.3826, 0.9918, 0.7449], ["O", 0.5061, 0.5087, 0.9639], ["Zn", 0.555, 0.8863, 0.633], ["B", 0.7183, 0.6815, 0.7665], ["O", 0.1544, 0.2715, 0.9108], ["O", 0.4641, 0.3906, 0.9212], ["O", 0.6354, 0.4862, 0.6537], ["O", 0.898, 0.2601, 0.6554], ["O", 0.3823, 0.1118, 0.7389], ["O", 0.1091, 0.8155, 0.6128], ["O", 0.2358, 0.5099, 0.9214], ["O", 0.0496, 0.5111, 0.6143], ["O", 0.0065, 0.6606, 0.6665], ["Zn", 0.0839, 0.505, 0.8604], ["O", 0.4639, 0.6505, 0.7492], ["O", 0.3104, 0.6356, 0.9626], ["B", 0.3344, 0.5889, 0.6578], ["B", 0.9458, 0.1124, 0.7368], ["O", 0.868, 0.0233, 0.9379], ["B", 0.3039, 0.2612, 0.8108], ["O", 0.8463, 0.9902, 0.751], ["B", 0.3263, 0.8087, 0.776], ["O", 0.6482, 0.2187, 0.872], ["O", 0.6269, 0.7645, 0.9647], ["O", 0.415, 0.0296, 0.879], ["B", 0.5564, 0.6953, 0.7272], ["B", 0.1102, 0.7709, 0.8413], ["O", 0.6788, 0.7677, 0.6699], ["O", 0.7053, 0.0278, 0.6561], ["O", 0.6965, 0.7025, 0.7367], ["B", 0.7777, 0.3357, 0.8752], ["Zn", 0.1059, 0.8431, 0.676], ["B", 0.7943, 0.1392, 0.6405], ["B", 0.1867, 0.403, 0.9022], ["Zn", 0.6715, 0.6593, 0.6339], ["O", 0.1966, 0.5539, 0.6531], ["O", 0.5461, 0.1464, 0.9173], ["O", 0.7347, 0.3379, 0.6562], ["O", 0.0126, 0.3843, 0.8001], ["O", 0.2161, 0.3553, 0.6168], ["B", 0.5446, 0.5185, 0.909], ["O", 0.4413, 0.3321, 0.8104], ["O", 0.8345, 0.6329, 0.8918], ["B", 0.5812, 0.9531, 0.7231], ["B", 0.7033, 0.1979, 0.7981], ["Zn", 0.5621, 0.4495, 0.6911], ["O", 0.6322, 0.7907, 0.6137], ["O", 0.0548, 0.0314, 0.914], ["B", 0.9986, 0.5809, 0.6879], ["B", 0.7745, 0.1998, 0.731], ["O", 0.417, 0.3225, 0.7178], ["O", 0.8764, 0.3833, 0.8551], ["B", 0.9887, 0.0172, 0.9386], ["O", 0.0032, 0.2044, 0.8297], ["O", 0.2358, 0.8796, 0.849], ["B", 0.4227, 0.2019, 0.7172], ["O", 0.3662, 0.1332, 0.6143], ["B", 0.7271, 0.6239, 0.876], ["O", 0.8229, 0.6403, 0.963], ["B", 0.1005, 0.1908, 0.845], ["B", 0.5698, 0.076, 0.9377], ["B", 0.9374, 0.6371, 0.9539], ["O", 0.2934, 0.9042, 0.7643], ["O", 0.0046, 0.0436, 0.6128], ["O", 0.759, 0.7011, 0.8527], ["O", 0.4623, 0.9426, 0.7322], ["O", 0.9102, 0.2272, 0.7379], ["B", 0.2363, 0.5084, 0.9497], ["O", 0.4711, 0.4869, 0.6116], ["Zn", 0.0364, 0.4176, 0.7602], ["B", 0.0055, 0.0061, 0.6387], ["O", 0.5911, 0.5299, 0.8828], ["B", 0.3233, 0.6003, 0.7529], ["O", 0.9164, 0.7155, 0.7356], ["O", 0.7271, 0.3321, 0.797], ["O", 0.5089, 0.6088, 0.7021], ["O", 0.0349, 0.9868, 0.9623], ["B", 0.483, 0.985, 0.8074], ["O", 0.4064, 0.8477, 0.7987], ["O", 0.4694, 0.0233, 0.8329], ["O", 0.4716, 0.9842, 0.613], ["O", 0.9481, 0.593, 0.9287], ["O", 0.9455, 0.0652, 0.7065], ["O", 0.1671, 0.3838, 0.9634], ["O", 0.8284, 0.1856, 0.9633], ["B", 0.8613, 0.6957, 0.837], ["O", 0.7907, 0.1417, 0.6133], ["O", 0.6755, 0.5488, 0.7728], ["O", 0.4701, 0.1763, 0.6924], ["O", 0.1463, 0.2777, 0.69], ["B", 0.8553, 0.3524, 0.6656], ["O", 0.2327, 0.2225, 0.7852], ["O", 0.228, 0.2231, 0.8347], ["B", 0.9806, 0.6318, 0.7355], ["B", 0.7878, 0.0795, 0.9445], ["O", 0.7157, 0.2729, 0.7373], ["O", 0.1762, 0.4284, 0.8756], ["B", 0.5401, 0.1337, 0.8893], ["Zn", 0.6258, 0.4499, 0.811], ["O", 0.0087, 0.0083, 0.7848], ["B", 0.1783, 0.5833, 0.6248], ["B", 0.6823, 0.4074, 0.6405], ["O", 0.3699, 0.2563, 0.9625], ["O", 0.5872, 0.6409, 0.923], ["B", 0.3715, 0.9749, 0.8535], ["B", 0.4086, 0.0507, 0.6266], ["O", 0.9917, 0.8785, 0.6458], ["B", 0.5489, 0.7015, 0.6801], ["O", 0.2229, 0.4694, 0.745]]}, "definitions": "The barrier for holes is the channel's valence edge less the insulator's, and that for electrons is the insulator's conduction edge less the channel's. By our own rule, the glass's valence edge passes over one filled level for every 20 anions, which in oxides usually puts it 0.2 to 0.7 eV under the highest, and with nitrogen can put it further. Its conduction edge passes over up to as many empty levels that are spread over fewer than ten atoms.", "run_times": ["r²SCAN and HSE06 on the channel's crystal (4 atoms): 11 s on 16 vCPUs (Intel Xeon).", "melt, quench and vibrations of the glass with PET-MAD, 6 runs (132 atoms): 1,327 to 2,971 s each on 4 vCPUs (AMD EPYC, Intel Xeon).", "r²SCAN relaxation of the glass in the DFT code, 6 runs (132 atoms): 280 to 885 s each on 16 vCPUs (Intel Xeon).", "levels of the glass in the DFT code, once with HSE06 and twice with dielectric-dependent PBE0, 6 runs (132 atoms): 388 to 626 s each on 16 vCPUs (Intel Xeon).", "melt and quench of the insulator on the channel with PET-MAD, 10 runs (321 atoms): 849 to 1,729 s each on 16 vCPUs (AMD EPYC, Intel Xeon).", "r²SCAN relaxation of the stack in the DFT code, 10 runs (411 atoms): 554 to 1,565 s each on 16 vCPUs (Intel Xeon)."]}